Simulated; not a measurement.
{"formula": "BaSrZn2In2", "space_group": "P-3m1", "property": "relaxed structure and formation energy", "method": {"name": "r²SCAN", "program": "dft", "known_error": "On alloys and other crystals with few anions or none in our tests, it missed measured formation enthalpies by 0.05 eV per atom and volumes by 1.5% on average. Its competing phases and elements may have used any of our builds. Put on one zero, their energies agreed within 0.13 meV per atom in nine of ten, but about one magnetic run in fifty ended in another state."}, "notes": ["A learned potential took the relaxation's first steps, and DFT finished it. No distortion of lower symmetry was looked for, except any that an order of spins or orbitals brings, so the crystal may be unstable against one.", "The hull is built from a list of measured and predicted phases of these elements, in the same method. Most of those were relaxed by a learned potential and then loosely by DFT, which in a few left the potential's cell as it was.", "The states at the Fermi level are averaged over about 0.1 eV.", "Our list of phases has no other structure of this formula, so none was compared."], "structure": {"cell": {"a": 4.907, "c": 8.355}, "sites": [["Ba", "1a", 0, 0, 0], ["Sr", "1b", 0, 0, 0.5], ["Zn", "2d", "1/3", "2/3", 0.2963], ["In", "2d", "1/3", "2/3", 0.7121]], "relaxed_in": "r²SCAN", "before_relaxation": {"source": "a calculated one from the Alexandria database", "space_group": "P-3m1", "cell": {"a": 4.951, "c": 8.381}, "sites": [["Ba", "1a", 0, 0, 0], ["Sr", "1b", 0, 0, 0.5], ["Zn", "2d", "1/3", "2/3", 0.2918], ["In", "2d", "1/3", "2/3", 0.7149]]}}, "values": {"formation_energy_eV_per_atom": -0.429, "energy_above_hull_meV_per_atom": 34, "cohesive_energy_eV_per_atom": 2.36, "band_gap_eV": 0.0, "states_at_fermi_level_per_eV_per_atom": 0.37, "unenhanced_sommerfeld_coefficient_mJ_per_K2_per_mol_of_atoms": 0.87, "density_g_per_cm3": 5.58, "volume_Å3_per_atom": 29.03, "magnetic_order": "none", "dimensions_of_bonding": 3, "is_polar": false, "nearest_neighbours_Å": {"Zn–In": 2.83, "Sr–Zn": 3.3, "Ba–In": 3.72}, "neighbours": {"Ba": "6 In at 3.72 Å, 6 Zn at 3.76 Å and 2 Sr at 4.18 Å", "Sr": "6 Zn at 3.30 Å, 6 In at 3.34 Å and 2 Ba at 4.18 Å", "Zn": "4 In (3 at 2.83 and 1 at 3.47 Å), 3 Sr at 3.30 Å and 3 Ba at 3.76 Å", "In": "4 Zn (3 at 2.83 and 1 at 3.47 Å), 3 Sr at 3.34 Å and 3 Ba at 3.72 Å"}, "lowest_mixture_of_other_formulas": [{"formula": "SrZn5", "space_group": "Pnma", "share_of_atoms": 0.4, "formation_energy_eV_per_atom": -0.26, "structure_is_from": "the Materials Project"}, {"formula": "BaIn2", "space_group": "Imma", "share_of_atoms": 0.2, "formation_energy_eV_per_atom": -0.655, "structure_is_from": "the Materials Project"}, {"formula": "BaIn", "space_group": "Cmcm", "share_of_atoms": 0.2, "formation_energy_eV_per_atom": -0.579, "structure_is_from": "the Materials Project"}, {"formula": "SrIn", "space_group": "Fdd2", "share_of_atoms": 0.2, "formation_energy_eV_per_atom": -0.564, "structure_is_from": "the Materials Project"}], "energy_above_that_mixture_meV_per_atom": 34}, "notes_on_the_results": {"notes": ["The formation energy is relative to bcc Ba, fcc Sr (ferromagnetic in r²SCAN, unlike the real metal; the moments lower that metal by about 8 meV per Sr atom), hcp Zn and tetragonal In.", "No lower state came from starting with parallel spins. The first, coarse run had moments, which died in the relaxation."]}, "run_times": {"relaxation_and_ground_state": ["The learned potential PET-MAD, first guess at the structure, which DFT may not use (6 atoms): 14 s on 4 vCPUs (AMD EPYC).", "r²SCAN single point, 5 runs (6 atoms): from 7 s (243 k-points, light settings) to 18 s (600 k-points) on 4 vCPUs (AMD EPYC), summing to 57 s.", "r²SCAN relaxation, 2 runs (6 atoms, 243 k-points, spin-polarised, 7 steps): 10 to 14 s each on 16 vCPUs (AMD EPYC).", "r²SCAN single point with band energies (6 atoms, 320 k-points, bands at 161 k-points): 17 s on 4 vCPUs (AMD EPYC).", "Together these used 12 vCPU-minutes."]}}